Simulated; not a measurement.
{"formula": "Rb2TiCl6", "space_group": "Fm-3m", "property": "lattice thermal conductivity", "of": {"temperature_K": 300}, "method": {"name": "the phonons' Boltzmann equation with three-phonon, four-phonon and isotope scattering, and wave-like tunnelling between branches, on forces from r²SCAN+rVV10", "program": "The DFT code, phono3py 4.13 and FourPhonon 1.3, with our own scripts for the force constants", "known_error": "In our test of r²SCAN near 300 K on 7 crystals with such strongly damped phonons, it was typically a factor of 1.4 from the measured value, and mostly too low."}, "notes": ["The conductivity is a mean over directions, for the perfect lattice as it is at 0 K, whether or not that survives to this temperature.", "The force constants were fitted to the forces in 56 randomly displaced supercells, with Born charges found by perturbation theory with r²SCAN.", "The strongest bonds set the cubic forces' share, which says little of a loosely held atom.", "The carriers' medians are weighted by the heat that each mode carries, and that of the free path needn't be the product of the other two. These medians follow whichever modes still carry the heat, so more scattering can raise them.", "Branches are counted from the lowest at each wavevector.", "The phonons' mesh has 1,331 wavevectors, and a listed mode's share of the heat is that of all its equivalent wavevectors together. The modes nearest Γ also stand for the longer waves that the mesh misses, so their shares, and those of the lowest frequencies, depend on the mesh. The four-phonon rates are sampled at random, so the lifetime and share of a mode that is scattered mostly that way can be far off.", "Tunnelling between branches is in the conductivity, and is left out of the shares of the heat and of the medians.", "Wavevectors q are in the reciprocal axes of the conventional cell.", "The remaining notes are on the crystal's structure and ground state.", "The gap of a halide in r²SCAN+rVV10 is typically 25 to 35% too narrow, by our tests."], "caution": "Some of these results are doubtful; see the notes after them.", "structure": {"cell": {"a": 9.847}, "sites": [["Rb", "8c", 0.25, 0.25, 0.25], ["Ti", "4a", 0, 0, 0], ["Cl", "24e", 0.2384, 0, 0]], "relaxed_in": "r²SCAN+rVV10", "starting_structure": "a measured one from the Crystallography Open Database"}, "values": {"conductivity_W_per_m_K": 0.72, "isotopically_pure_conductivity_W_per_m_K": 0.73, "conductivity_in_100_nm_grains_W_per_m_K": 0.65, "frequency_below_which_heat_is_carried_in_100_nm_grains_cm-1": {"50%": 39, "90%": 326}, "percent_of_heat_by_the_lowest_three_branches_in_100_nm_grains": 68, "lattice_thermal_diffusivity_mm2_per_s": 0.49, "isochoric_heat_capacity_MJ_per_m3_K": 1.47, "heat_carriers": {"median_free_path_nm": 6.7, "median_speed_km_per_s": 1.8, "median_lifetime_ps": 3.3, "percent_of_heat_capacity_that_carries_half_the_heat": 1.5}, "frequency_below_which_heat_is_carried_cm-1": {"50%": 35, "90%": 320}, "percent_of_heat_by_frequency_cm-1": {"0 to 50": 70, "50 to 100": 15, "100 to 150": 1, "150 to 200": 1, "200 to 250": 1, "250 to 300": 2, "300 to 350": 5, "over 350": 5}, "percent_of_heat_by_branch": {"1": 23, "2": 21, "3": 27, "4": 3, "5": 1, "6": 2, "7 to 27": 23}, "modes_that_carry_the_most_heat": [{"branch": 3, "at": "q = (1/11, 1/11, 1/11)", "equivalent_wavevectors": 8, "frequency_cm-1": 19, "speed_km_per_s": 3.4, "lifetime_ps": 20, "percent_of_heat": 7.8}, {"branch": 3, "at": "q = (2/11, 0, 0)", "equivalent_wavevectors": 6, "frequency_cm-1": 18, "speed_km_per_s": 3.0, "lifetime_ps": 23, "percent_of_heat": 4.9}, {"branch": 3, "at": "q = (3/11, 1/11, 1/11)", "equivalent_wavevectors": 24, "frequency_cm-1": 33, "speed_km_per_s": 3.1, "lifetime_ps": 5.2, "percent_of_heat": 3.5}, {"branch": 1, "at": "q = (3/11, 1/11, 1/11)", "equivalent_wavevectors": 24, "frequency_cm-1": 18, "speed_km_per_s": 2.0, "lifetime_ps": 11, "percent_of_heat": 2.9}, {"branch": 3, "at": "q = (2/11, 2/11, 0)", "equivalent_wavevectors": 12, "frequency_cm-1": 29, "speed_km_per_s": 3.1, "lifetime_ps": 6.4, "percent_of_heat": 2.4}, {"branch": 2, "at": "q = (3/11, 1/11, 1/11)", "equivalent_wavevectors": 24, "frequency_cm-1": 20, "speed_km_per_s": 1.9, "lifetime_ps": 8.3, "percent_of_heat": 2.0}, {"branch": 2, "at": "q = (1/11, 1/11, 1/11)", "equivalent_wavevectors": 8, "frequency_cm-1": 9, "speed_km_per_s": 1.7, "lifetime_ps": 22, "percent_of_heat": 2.0}, {"branch": 1, "at": "q = (1/11, 1/11, 1/11)", "equivalent_wavevectors": 8, "frequency_cm-1": 9, "speed_km_per_s": 1.7, "lifetime_ps": 22, "percent_of_heat": 2.0}], "heat_capacity_weighted_anharmonic_linewidth_percent_of_frequency": 7.0, "cubic_forces_at_classical_thermal_displacements_percent_of_harmonic": 21, "four_phonon_percent_of_heat_carrying_phonons_scattering": 22, "tunnelling_percent_of_conductivity": 22}, "ground_state": {"method": "r²SCAN+rVV10", "program": "dft", "energy_above_hull_meV_per_atom": 0, "magnetic_order": "none"}, "notes_on_the_results": {"notes": ["The conductivity would be 31% higher without four-phonon scattering, and 1% lower in the relaxation-time approximation.", "Our own correction for the longest sound waves, which phono3py's mesh samples poorly, gives 8% of the conductivity.", "The grains' walls are taken to scatter every phonon. The conductivity in grains includes 0.16 W/(m K) of tunnelling, which was calculated again with the walls' scattering added to the modes' widths.", "Tunnelling isn't calculated again for the mean values without four-phonon scattering and with one isotope of each element, but is held at 0.16 W/(m K).", "By the fitted force constants, the lowest optical mode at Γ is 51 cm⁻¹, with 100% of its kinetic energy on Cl; and the lowest mode of the waves that double the cell, at L, is 35 cm⁻¹, moving the atoms mostly across the wavevector, with 46% of its kinetic energy on Cl, 40% on Rb and 14% on Ti. Under 40 cm⁻¹ the fit can be off by tens of cm⁻¹, and can hide a weak instability. A mode can be low because its atoms are heavy, so these shares needn't show which atom is held most loosely.", "At 300 K its phonons are strongly damped. Heat then also shifts their frequencies, which is left out, and can change the value by a third or more.", "A separate calculation of its harmonic spectrum, by frozen waves, found no imaginary mode at its own wavevectors."]}, "run_times": {"this_property": ["Drawing of randomly displaced supercells: 1 s on 4 vCPUs (AMD EPYC).", "r²SCAN+rVV10 single point, 42 runs: from 10 s (27 atoms, 4 k-points) to 17 s (36 atoms, 4 k-points) on 4 vCPUs (AMD EPYC), summing to 9.6 min.", "r²SCAN+rVV10 single point, 18 runs (45 atoms): from 6 s (4 k-points) to 11 s (2×2×2 k-mesh) on 16 vCPUs (AMD EPYC), summing to 2.4 min.", "r²SCAN DFPT permittivity and Born charges with their ground state (9 atoms, 4×4×4 k-mesh, further k-points of its own for the field's response): 21 s on 4 vCPUs (AMD EPYC).", "phono3py and FourPhonon, phonon Boltzmann transport with three-phonon scattering and randomly sampled four-phonon processes, after a fit of force constants to given forces (9 atoms, 1,331 three-phonon q-points): 68 s on 16 vCPUs (AMD EPYC).", "Together these used 97 vCPU-minutes."]}}